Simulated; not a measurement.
{"formula": "Ba3CaSi2", "space_group": "Ibam", "property": "point defect", "of": {"defect": "Si vacancy"}, "method": {"name": "r²SCAN supercell at one k-point, searched from several starting structures in PBEsol, corrected for its size, and set against HSE06's band edges", "program": "VASP 6.6.1, with our DFT code for the band edges and the permittivity, and pydefect 0.10.1 for the correction", "known_error": "Seven anion vacancies' levels were 0.6 eV from measured ones on average; formation energies were 0.5 eV off for Schottky and Frenkel pairs, nearly all in halides, and a like calculation of neutral oxygen vacancies was 0.8 eV off."}, "caution": "Some of these results are doubtful; see the notes after them.", "values": {"host_band_gap_eV": 0.34, "stable_charges": [2, 1, 0], "further_charges_may_be_stable": true, "transition_levels": [{"charges": "+2/+1", "above_valence_band_eV": 0.14, "below_conduction_band_eV": 0.2}, {"charges": "+1/0", "above_valence_band_eV": null, "below_conduction_band_eV": null}], "formation_energy_with_fermi_level_at_valence_band_top_eV": {"+3": 0.34, "+2": 0.03, "+1": 0.17, "0": null}, "formation_energy_with_fermi_level_in_mid_gap_eV": 0.35, "growth_for_these_energies": {"favours_the_defect": "most", "chemical_potentials_from_elements_at_0_K_eV": {"Si": -1.34}, "in_equilibrium_with": ["the phases into which the crystal would decompose, in its place", "elemental Ba", "solid Ba₂Si from the Materials Project"]}, "opposite_growth": {"chemical_potentials_from_elements_at_0_K_eV": {"Si": -0.81}, "in_equilibrium_with": ["the phases into which the crystal would decompose, in its place", "solid Ba₂Si from the Materials Project", "solid Ba₃Si₂ (structure by analogy)"], "adds_to_formation_energy_eV": 0.54}, "unpaired_electrons": {"+2": 0, "+1": 1}}, "structure": {"cell": {"a": 7.693, "b": 16.066, "c": 7.276}, "sites": [["Ba", "4a", 0, 0, 0.25], ["Ba", "8j", 0.204, 0.313, 0], ["Ca", "4b", 0.5, 0, 0.25], ["Si", "8j", 0.2225, 0.6131, 0]], "relaxed_in": "r²SCAN", "starting_structure": "a calculated one from the Alexandria database"}, "ground_state": {"method": "r²SCAN", "program": "our DFT code", "energy_above_hull_meV_per_atom": 44, "magnetic_order": "none"}, "notes_on_the_results": {"notes": ["Charges from +4 to 0 were calculated, in a supercell of 48 atoms whose images lie 10.6 Å apart. There, at one mean-value k-point, away from Γ, VASP relaxed twelve defect structures with PBEsol, and then, with r²SCAN, the best at each charge that the defect held. A relaxation stops, often at its first step in the second functional, once it is predicted to gain under 4 meV more in the first or 8 meV in the second, and that gain is counted. One that runs out of steps may have up to 50 meV left. The size correction (after Kumagai and Oba) uses a static permittivity of 21 to 63 by axis, from our DFT code's perturbation theory with r²SCAN. That functional gives this crystal a direct gap of only 0.15 eV, so the permittivity is a rough one, from a coarse k-mesh that avoids the points of high symmetry.", "Aligned by the mean electrostatic potential, HSE06's valence-band top lies 0.18 eV below r²SCAN's, and its conduction-band bottom 0.03 eV above r²SCAN's, whose gap is 0.13 eV with the supercell's settings. Unless it is said below, a deep level stays put while those edges move, so its depth changes by that edge's shift.", "The level (+1/0) isn't given: a further electron may well be held like the one before it, but this method can't show how deeply. It isn't known whether the defect can turn negative.", "At a charge of +2, its 2 nearest Ca (at first 3.09 Å away) move about 0.1 Å outwards, and its 4 nearest Ba (at first 3.26 to 3.49 Å away) move by up to 0.2 Å outwards. At a charge of +1, with one unpaired electron and 58% of the atoms' spin on four Ba, its 2 nearest Ca (at first 3.09 Å away) move about 0.05 Å outwards, and its 4 nearest Ba (at first 3.26 to 3.49 Å away) move by up to 0.2 Å outwards and 0.1 Å inwards.", "These energies put the crystal 44 meV per atom above its competing phases of other formulas, so it is taken as level with them, which narrows the chemical potentials' range or fixes them.", "That near the valence-band top, and at so high a charge, (+2/+1) may not lie in the gap at all, given the error of the correction for the cell's size.", "These further numbers aren't settled. By r²SCAN's own states, at +3, +2, +1 and 0, (+1/0) lies 0.14 eV inside the conduction band.", "These numbers aren't settled, and are only for information. With the Fermi level at the valence-band top, the formation energy came out at 0.51 eV or less at a charge of 0. A bound isn't a run's energy, but that of the next charge with a weakly bound carrier added.", "At a charge of +3, where it isn't stable, the last carriers may be the band's own, which only so small a cell holds near the defect. The level (+2/+1) lies inside r²SCAN's own valence band, and would leave the gap if it moved with that edge to HSE06's.", "The remaining notes are on the crystal's structure and ground state.", "In r²SCAN, a gap as narrow as this crystal's is often half the real one, or less."]}, "run_times": {"this_property": ["Our DFT code, r²SCAN single point, 2 runs (12 atoms): 5 s (24 k-points) and 9 s (96 k-points) on 4 vCPUs (AMD EPYC).", "Our DFT code, HSE06 single point with band energies, 3 runs (12 atoms, 32 k-points): from 2.4 min to 3.3 min (both of those: bands at 4 k-points) on 16 vCPUs, summing to 8.3 min.", "Our DFT code, r²SCAN single point with band energies (12 atoms, 48 k-points, bands at 4 k-points): 17 s on 4 vCPUs (Intel Xeon).", "Our DFT code, r²SCAN DFPT permittivity and Born charges with their ground state (12 atoms, 16 k-points): 2.3 min on 16 vCPUs (AMD EPYC).", "Our DFT code, r²SCAN DFPT Γ-point phonons with their ground state (12 atoms, 16 k-points): 9.3 min on 16 vCPUs (Intel Xeon).", "pydefect, finite-size charge corrections, 14 runs: 2 s each on 4 vCPUs (AMD EPYC), summing to 28 s.", "Its runs, timed or not, include those on the perfect crystal, and any on an element, but not those behind its hull of competing phases."]}}